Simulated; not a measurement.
{"formula": "Y2Ga3Si", "space_group": "Pmm2", "property": "relaxed structure and formation energy", "method": {"name": "r²SCAN", "program": "dft", "known_error": "On alloys and other crystals with few anions or none in our tests, it missed measured formation enthalpies by 0.05 eV per atom and volumes by 1.5% on average. Its competing phases and elements may have used one too. Put on one zero, their energies agreed within 0.13 meV per atom in nine of ten, but about one magnetic run in fifty ended in another state."}, "notes": ["A learned potential took the relaxation's first steps, and DFT finished it. No distortion of lower symmetry was looked for, except any that an order of spins or orbitals brings, so the crystal may be unstable against one.", "The hull is built from a list of measured and predicted phases of these elements, in the same method. Most of those were relaxed by a learned potential and then loosely by DFT, which in a few left the potential's cell as it was.", "In our tests the cohesive energies of 22 transition metals missed by 0.4 eV per atom on average, and a compound carries its elements' errors in proportion.", "The states at the Fermi level are averaged over about 0.1 eV.", "A label such as Y1 counts that element's sites, in the structure's order.", "Our list of phases has no other structure of this formula, so none was compared."], "values": {"formation_energy_eV_per_atom": -0.76, "energy_above_hull_meV_per_atom": 0, "cohesive_energy_eV_per_atom": 4.33, "band_gap_eV": 0.0, "states_at_fermi_level_per_eV_per_atom": 0.3, "unenhanced_sommerfeld_coefficient_mJ_per_K2_per_mol_of_atoms": 0.7, "density_g_per_cm3": 5.69, "volume_Å3_per_atom": 20.17, "magnetic_order": "none", "dimensions_of_bonding": 3, "is_polar": true, "nearest_neighbours_Å": {"Ga–Si": 2.37, "Ga–Ga": 2.38, "Y–Ga": 3.12, "Y–Si": 3.12}, "neighbours": {"Y1": "8 Ga (2 at 3.12 and 6 at 3.16 Å) and 4 Si at 3.13 Å", "Y2": "2 Si at 3.12 Å and 10 Ga (4 at 3.13, 4 at 3.16 and 2 at 3.17 Å)", "Ga1": "2 Si at 2.39 Å, 1 Ga at 2.40 Å and 6 Y (2 at 3.12 and 4 at 3.13 Å)", "Ga2": "3 Ga (2 at 2.38 and 1 at 2.40 Å) and 6 Y at 3.16 Å", "Ga3": "1 Si at 2.37 Å, 2 Ga at 2.38 Å and 6 Y (4 at 3.16 and 2 at 3.17 Å)", "Si": "3 Ga (1 at 2.37 and 2 at 2.39 Å) and 6 Y (2 at 3.12 and 4 at 3.13 Å)"}, "lowest_mixture_of_other_formulas": [{"formula": "Y3Ga4Si2", "space_group": "C2/m", "share_of_atoms": 0.75, "formation_energy_eV_per_atom": -0.749, "structure_is_from": "Alexandria"}, {"formula": "YGa2", "space_group": "P6/mmm", "share_of_atoms": 0.25, "formation_energy_eV_per_atom": -0.773, "structure_is_from": "the Materials Project"}], "energy_above_that_mixture_meV_per_atom": -5}, "structure": {"cell": {"a": 4.102, "b": 4.13, "c": 7.145}, "sites": [["Y", "1a", 0, 0, 0], ["Y", "1b", 0, 0.5, 0.4901], ["Ga", "1c", 0.5, 0, 0.3286], ["Ga", "1c", 0.5, 0, 0.664], ["Ga", "1d", 0.5, 0.5, 0.829], ["Si", "1d", 0.5, 0.5, 0.1605]], "relaxed_in": "r²SCAN", "before_relaxation": {"source": "a calculated one from the Alexandria database", "space_group": "Pmm2", "cell": {"a": 4.08, "b": 4.166, "c": 7.208}, "sites": [["Y", "1a", 0, 0, 0], ["Y", "1b", 0, 0.5, 0.4884], ["Ga", "1c", 0.5, 0, 0.3279], ["Ga", "1c", 0.5, 0, 0.6634], ["Ga", "1d", 0.5, 0.5, 0.8286], ["Si", "1d", 0.5, 0.5, 0.1597]]}}, "notes_on_the_results": {"notes": ["The formation energy is relative to hcp Y (ferromagnetic in r²SCAN, unlike the real metal; the moments lower it by about 40 meV per atom), α-Ga and diamond Si.", "The relaxed crystal is itself among the listed phases, one from Alexandria.", "No lower state came from starting with parallel spins."]}, "run_times": {"relaxation_and_ground_state": ["The learned potential PET-MAD, first guess at the structure, which DFT may not use (6 atoms): 10 s on 4 vCPUs (Intel Xeon).", "r²SCAN single point, 5 runs (6 atoms): from 11 s (72 k-points, spin-polarised) to 23 s (720 k-points) on 4 vCPUs (AMD EPYC), summing to 80 s.", "r²SCAN relaxation (6 atoms, 300 k-points, 5 steps): 18 s on 4 vCPUs (AMD EPYC).", "r²SCAN relaxation (6 atoms, 720 k-points, 4 steps): 12 s on 16 vCPUs (AMD EPYC).", "r²SCAN single point with band energies (6 atoms, 392 k-points, bands at 308 k-points): 13 s on 16 vCPUs (AMD EPYC).", "Together these used 14 vCPU-minutes."]}}